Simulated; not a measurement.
{"formula": "Na4WO2N2", "space_group": "P-1", "property": "band gap", "method": {"name": "HSE06, without phonons or spin–orbit coupling, but for the values that name the coupling", "program": "dft", "known_error": "In our tests on 25 oxides of early transition metals to which it gave 2 to 4 eV, HSE06 missed the measured gap, mostly an edge of absorption, by 0.4 eV on average, and was usually too wide."}, "notes": ["The change that spin–orbit coupling makes to the gap is from HSE06 made self-consistent with it.", "Coordinates of k are in the reciprocal axes of the conventional cell."], "values": {"band_gap_eV": 3.26, "gap_type": "indirect", "valence_top_at": "zone-boundary point k = (0.5, 0.5, 0.5)", "conduction_bottom_at": "Γ", "least_direct_gap_eV": 3.33, "least_direct_gap_at": "Γ", "band_gap_with_spin_orbit_eV": 3.26, "least_direct_gap_with_spin_orbit_eV": 3.33}, "structure": {"cell": {"a": 5.842, "b": 5.866, "c": 8.855, "alpha": 83.34, "beta": 71.7, "gamma": 69.67}, "sites": [["Na", "2i", 0.02, 0.2581, 0.4476], ["Na", "2i", 0.1108, 0.7216, 0.1864], ["Na", "2i", 0.2582, 0.2365, 0.0181], ["Na", "2i", 0.446, 0.2412, 0.5957], ["W", "2i", 0.341, 0.7183, 0.7654], ["O", "2i", 0.1435, 0.5126, 0.8174], ["O", "2i", 0.3484, 0.8417, 0.9485], ["N", "2i", 0.2029, 0.9611, 0.6411], ["N", "2i", 0.3426, 0.4556, 0.3528]], "relaxed_in": "r²SCAN", "starting_structure": "a calculated one from the Alexandria database"}, "ground_state": {"method": "r²SCAN", "program": "dft", "energy_above_hull_meV_per_atom": 0, "band_gap_eV": 2.5, "band_gap_with_spin_orbit_eV": 2.49, "magnetic_order": "none"}, "run_times": {"this_property": ["HSE06 single point with band energies, 2 runs (18 atoms): 15 s (18 k-points, bands at 1 k-point) and 33 s (40 k-points, bands at 4 k-points) on 16 vCPUs (Intel Xeon).", "HSE06+SOC single point with band energies (18 atoms, 18 k-points, bands at 1 k-point): 1.8 min on 16 vCPUs (Intel Xeon).", "Together these used 41 vCPU-minutes."]}}